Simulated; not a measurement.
{"formula": "CeZnGe", "space_group": "P6_3/mmc", "property": "a calculation that gave no result", "of": {"calculation": "magnetocrystalline anisotropy", "settings": {"functional": "r2SCAN", "self-consistent": false}}, "method": {"name": "magnetocrystalline anisotropy, for the crystal as relaxed in r²SCAN", "program": "dft"}, "notes": ["The remaining notes are on the crystal's structure and ground state.", "r²SCAN leaves the 4f electron of trivalent Ce at the Fermi level, which can make an insulator a metal. A partly filled 4f shell has several states in r²SCAN, and a calculation can end in one that is up to 0.1 eV per atom above the lowest.", "r²SCAN can give a metal moments that are too large, or that the real one lacks, and can choose the wrong order."], "caution": "The crystal's structure or ground state is in some doubt; see the notes after the results.", "structure": {"cell": {"a": 4.29, "c": 16.783}, "sites": [["Ce", "2a", 0, 0, 0], ["Ce", "2b", 0, 0, 0.25], ["Zn", "4f", "1/3", "2/3", 0.1439], ["Ge", "4f", "1/3", "2/3", 0.6165]], "relaxed_in": "r²SCAN", "starting_structure": "a calculated one from the Materials Project"}, "ground_state": {"method": "r²SCAN", "program": "dft", "energy_above_hull_meV_per_atom": 0, "magnetic_order": "antiferromagnetic"}, "notes_on_the_results": {"notes": ["The anisotropy is not settled, since the spins' response to spin–orbit coupling could not be solved.", "The remaining notes are on the crystal's structure and ground state.", "Learned potentials relaxed some other structures of this formula and put them higher, and DFT didn't calculate them, so one may still be lower.", "In its magnetic order, a distortion shifts atoms by up to 0.01 Å, which is averaged out in the structure that is given."]}, "run_times": {"this_calculation": ["r²SCAN single point with force-theorem magnetic anisotropy, stopped by an error (12 atoms, 243 k-points, spin-polarised): 2.5 min on 16 vCPUs (AMD EPYC)."]}}